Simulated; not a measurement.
{"material": "R-3m SrSn₂As₂(0001) on Pm-3m TmAu(111)", "family": "joints between two conductors", "design": {"substrate": "TmAu", "film": "SrSn2As2", "fit": 1}, "method": "One abrupt interface between two stoichiometric slabs in vacuum, at 0 K, with the film strained to the substrate. Indices are on the axes of each space group's standard setting. Each crystal was relaxed beforehand in r²SCAN+rVV10 in VASP. The learned potential PET-MAD ranked its faces and endings, and with D3 chose the arrangement, and but for magnetic metals and some other magnets set the film's thinning and inner displacements and each slab's far face, which DFT holds as they are. r²SCAN+rVV10 in our DFT code (PAW, 480 eV, dipole correction) relaxed up to 6 Å on each side of the interface, and the same atoms of each slab alone, for up to three pairs of endings. The values are those of the pair with the highest work of separation less the cost of its two cuts, which is the potential's less what the bare slabs gain in DFT.", "check_against_measurements": {"summary": "The works were compared with published values for 30 pairs. The 6 pairs of solid elements, whose values rest on estimated surface energies, were 0.27 J/m² off (root mean square), but the 24 of a metal on a carbide, nitride or boride, mostly measured as liquid drops and then raised by 28% (the median by which the solid metals' calculated surface energies exceed their liquids' measured surface tensions), were 1.3 J/m² too high on average, and their differences hardly beat predicting none (1.15 against 1.26 J/m²). The work functions of 41 faces, nearly all of elements, were 0.31 eV off, and 0.11 eV too low on average. Works between other compounds, and the distance, are unchecked. About a fifth of the library was added after this comparison: most of its magnets, ordered alloys and semimetals, every crystal of over 24 atoms, and those with Pr, Nd or a noble gas.", "properties": {"work of separation": {"bar": "missed, with an error in a change of 1.18 J/m², against a bar of 0.45 and 1.44 for predicting no change", "least_change_taken_as_resolved": "1.45 J/m²"}, "contact potential": {"bar": "missed, with an error in a change of 0.41 eV, against a bar of 0.30 and 0.82 for predicting no change", "least_change_taken_as_resolved": "0.45 eV"}}}, "known_limit": "Where our DFT code holds a lanthanide's 4f shell in the core, it uses pslibrary's PAW files with an added f projector. That projector was set by agreement with VASP, so a repeat in VASP isn't wholly independent.", "warnings": ["The 4f electrons of Tm are held in the core, as for a trivalent atom, by pslibrary's PAW files with an added f projector that was set by agreement with VASP.", "Nothing tests how far the two crystals would react in time, or whether this interface could be grown. Other faces, endings or oxygen contents can give very different values."], "caution": "Some of these results are doubtful; see the notes after them.", "substrate": {"formula": "TmAu", "space_group": "Pm-3m", "lattice_lengths_A": [3.51, 3.51, 3.51], "face": "(111)", "cells_in_the_ending": 1, "outer_planes_before_relaxing": "Tm, Au at 1.0 Å, Tm at 2.0 Å", "on_the_relaxed_bare_face": "each element's outermost atom lies at a depth of 0.0 Å for Tm and 0.8 Å for Au", "bare_work_function_eV": 2.71}, "film": {"formula": "SrSn2As2", "space_group": "R-3m", "lattice_lengths_A": [4.23, 4.23, 26.685], "face": "(0001)", "cells_in_the_ending": 1, "outer_planes_before_relaxing": "Sn, As at 1.4 Å", "on_the_relaxed_bare_face": "each element's outermost atom lies at a depth of 0.0 Å for Sn, 1.4 Å for As and 3.3 Å for Sr", "note": "The lattice lengths are the unstrained crystal's, and the bare levels the strained film's.", "bare_work_function_eV": 3.85}, "fit": "4 cells of SrSn₂As₂(0001) on 3 of TmAu(111), with [11-20] along [1-21], in 64.0 Å² and 76 atoms; the film is strained by +1.6% and +1.6% in the plane and −1.6% along its normal", "values": {"work_of_separation_J_per_m2": 1.79, "shortest_distance_across_A": 2.72, "contact_potential_eV": 1.14}, "standard_errors": {"contact_potential_eV": 0.14}, "definitions": {"work_of_separation_J_per_m2": "The energy to part the interface into two relaxed slabs, with the film still strained.", "shortest_distance_across_A": "The shortest distance between an atom of the substrate and one of the film.", "contact_potential_eV": "The film's work function less the substrate's, on the bare faces that join.", "standard_errors": "Rough allowances for tied endings, a field in a slab, charge in r²SCAN's bands or a semimetal's gap on the k-mesh. They aren't statistical, and leave out the method's own error."}, "search": ["the learned potential PET-MAD, with D3's dispersion, relaxed 32 placings of 2 pairs of endings, and has a work of separation of 1.89 J/m² for this one", "TmAu ends, before relaxing and in one cell of its face, in Tm, Au at 1.0 Å, Tm at 2.0 Å", "SrSn₂As₂ ends, before relaxing and in one cell of its face, in Sn, As at 1.4 Å", "the potential has no spin, and was given Y in place of Tm"], "other_endings": ["in the same DFT with TmAu ending in Au, Tm at 1.0 Å, Au at 2.0 Å, which ranks 0.80 J/m² behind: contact potential +0.15 eV and work of separation 1.00 J/m², with a bare work function of 3.71 eV for TmAu and Sn–Au nearest across (its joined cell's furthest atom, of Au, moved 0.52 Å)"], "bonding": "shortest distance across 2.72 Å (Sn–Au, the film's atom first); contacts within 1.17 times their covalent radii and 0.7 Å of both atoms' shortest: Sn–Au 6.2 per nm² at 2.72–3.15 Å, As–Tm 9.4 per nm² at 2.76–2.90 Å, Sn–Tm 18.7 per nm² at 3.07–3.51 Å", "structure": {"cell_A": [[0.0, 8.597, 0.0], [-7.445, -4.298, 0.0], [0.0, 0.0, 43.2]], "symbols": "Au Tm Au Tm Au Tm Au Tm Au Tm Au Tm Au Tm Au Tm Au Tm Au Tm Au Tm Au Tm Au Tm Au Tm Au Tm Au Tm Au Tm Au Tm Sn As Sr As Sn Sn As Sr As Sn Sn As Sr As Sn Sn As Sr As Sn Sn As Sr As Sn Sn As Sr As Sn Sn As Sr As Sn Sn As Sr As Sn", "substrate_atoms": 36, "positions_from_the_learned_potential_A": [[-4.96, 2.87, 7.47], [-2.48, 1.44, 8.09], [-4.97, 0.0, 9.39], [-4.96, 2.87, 10.32], [-2.48, 1.44, 11.11], [-4.96, 0.0, 12.43], [-5.05, 2.94, 13.62], [-2.67, 1.54, 14.62], [-4.97, 0.06, 15.99], [-5.3, 2.97, 16.89], [-2.94, 1.43, 17.86], [-5.98, -0.16, 19.85], [-0.0, 2.87, 7.47], [-4.96, -2.86, 8.09], [-0.01, 0.0, 9.39], [-0.0, 2.87, 10.32], [-4.96, -2.86, 11.11], [-0.0, 0.0, 12.43], [-0.06, 2.75, 13.54], [-4.89, -2.75, 14.49], [-7.38, 4.28, 15.21], [-0.09, 2.39, 16.88], [-4.61, -2.58, 17.3], [-1.39, 1.5, 20.38], [-2.48, -1.43, 7.47], [-7.44, 1.44, 8.09], [-2.49, 4.3, 9.39], [-2.48, -1.43, 10.32], [-7.44, 1.44, 11.11], [-2.48, 4.3, 12.43], [-2.39, 7.19, 13.54], [-7.37, 1.23, 14.52], [-2.49, 4.4, 15.67], [-2.18, -1.19, 16.58], [-0.01, 5.21, 17.42], [-2.46, 4.46, 18.78], [-4.11, 6.2, 35.73], [-5.36, 4.05, 34.37], [-2.87, 4.05, 32.47], [-4.11, 6.2, 30.53], [-1.63, 6.2, 29.2], [-2.87, 4.05, 27.0], [-4.11, 6.2, 25.67], [-5.29, 4.08, 23.64], [-2.52, 3.86, 21.62], [-3.08, -1.15, 19.57], [-4.11, 1.9, 35.73], [-5.36, -0.25, 34.37], [-2.87, -0.25, 32.47], [-4.11, 1.9, 30.53], [-1.63, 1.9, 29.2], [-2.87, -0.25, 27.0], [-4.11, 1.9, 25.67], [-5.39, -0.25, 23.86], [-3.07, -0.1, 21.97], [-4.48, 2.63, 20.3], [-0.39, 8.35, 35.73], [-1.63, 6.2, 34.37], [-6.59, 1.9, 32.47], [-0.39, 8.35, 30.53], [-5.35, 4.05, 29.2], [-6.6, 1.9, 27.0], [-0.39, 8.35, 25.67], [-1.7, 6.23, 23.6], [-6.59, 1.88, 21.76], [-5.86, 5.15, 19.56], [-0.39, 4.05, 35.73], [-1.63, 1.9, 34.37], [-6.59, -2.4, 32.47], [-0.39, 4.05, 30.53], [-5.35, -0.25, 29.2], [-6.6, -2.4, 27.0], [-0.39, 4.05, 25.67], [-1.62, 1.9, 23.91], [-6.49, -2.27, 21.85], [-0.24, 7.09, 19.42]], "relaxed_positions_A": [[-4.96, 2.87, 7.47], [-2.48, 1.44, 8.09], [-4.97, 0.0, 9.39], [-4.96, 2.87, 10.32], [-2.48, 1.44, 11.11], [-4.96, 0.0, 12.43], [-5.03, 2.88, 13.58], [-2.62, 1.52, 14.46], [-4.98, 0.03, 15.7], [-5.24, 2.95, 16.65], [-2.85, 1.48, 17.54], [-6.1, -0.22, 19.67], [-0.0, 2.87, 7.47], [-4.96, -2.86, 8.09], [-0.01, 0.0, 9.39], [-0.0, 2.87, 10.32], [-4.96, -2.86, 11.11], [0.0, 0.0, 12.43], [-0.03, 2.78, 13.48], [-4.89, -2.82, 14.31], [-7.36, 4.27, 15.17], [-0.09, 2.48, 16.63], [-4.62, -2.61, 17.05], [-1.44, 1.52, 20.13], [-2.48, -1.43, 7.47], [-7.44, 1.44, 8.09], [-2.49, 4.3, 9.39], [-2.48, -1.43, 10.32], [-7.44, 1.44, 11.11], [-2.48, 4.3, 12.43], [-2.41, 7.2, 13.44], [-7.4, 1.29, 14.39], [-2.4, 4.38, 15.48], [-2.21, -1.21, 16.4], [0.04, 5.22, 17.27], [-2.47, 4.44, 18.51], [-4.15, 6.22, 35.51], [-5.39, 4.08, 34.15], [-2.91, 4.08, 32.24], [-4.15, 6.23, 30.3], [-1.67, 6.23, 28.97], [-2.91, 4.07, 26.77], [-4.15, 6.23, 25.44], [-5.32, 4.12, 23.36], [-2.53, 3.92, 21.34], [-3.18, -1.11, 19.31], [-4.15, 1.93, 35.51], [-5.39, -0.22, 34.15], [-2.91, -0.22, 32.24], [-4.15, 1.93, 30.3], [-1.67, 1.93, 28.97], [-2.91, -0.22, 26.77], [-4.15, 1.93, 25.44], [-5.42, -0.21, 23.6], [-3.09, -0.03, 21.72], [-4.51, 2.63, 20.06], [-0.43, 8.37, 35.51], [-1.67, 6.23, 34.15], [-6.63, 1.93, 32.24], [-0.42, 8.38, 30.3], [-5.39, 4.08, 28.97], [-6.63, 1.92, 26.77], [-0.43, 8.38, 25.44], [-1.71, 6.28, 23.35], [-6.62, 1.87, 21.5], [-5.91, 5.18, 19.31], [-0.43, 4.08, 35.51], [-1.67, 1.93, 34.15], [-6.63, -2.37, 32.24], [-0.42, 4.08, 30.3], [-5.39, -0.22, 28.97], [-6.63, -2.37, 26.77], [-0.43, 4.08, 25.44], [-1.65, 1.94, 23.64], [-6.6, -2.25, 21.64], [-0.3, 7.15, 19.17]], "largest_force_eV_per_A": 0.054}, "notes_on_the_results": {"warnings": ["SrSn₂As₂ has few states at its Fermi level, which its faces, strain or doping can therefore move, and it's calculated without spin–orbit coupling. On this k-mesh its slab shows a gap of 0.28 eV, within which that level is unsure, and the standard errors allow half of it.", "The joined cell has rearranged, moving an atom of Tm in TmAu by 2.7 Å and an atom of Sn in SrSn₂As₂ by 3.2 Å, and another search could end elsewhere.", "The crystals have begun to react or mix, and the values include that. These atoms have lost at least half of their shortest bonds to their own crystal, and are bonded to the other: 2 Tm of TmAu (from Au to As) and 3 Sn of SrSn₂As₂ (from As to Au).", "In the joined cell, through much of the slab of TmAu, some distances between neighbours have changed by about 0.3 Å beyond any strain, so it may no longer have the structure that is named."]}, "run_times": ["structure search with the learned potential PET-MAD and D3 (76 atoms): 165 s on 16 vCPUs (AMD EPYC).", "r²SCAN+rVV10 relaxation of a slab in our DFT code, 5 runs (36 to 76 atoms): 69 to 223 s each on 16 vCPUs (Intel Xeon).", "r²SCAN+rVV10 single point of a slab in our DFT code, 2 runs (76 atoms): 356 to 412 s each on 60 vCPUs (AMD EPYC, Intel Xeon).", "r²SCAN+rVV10 single point of a slab in our DFT code, 3 runs (36 to 40 atoms): 116 to 186 s each on 16 vCPUs (Intel Xeon)."]}